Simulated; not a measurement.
{"formula": "TmAgTe2", "space_group": "P-42_1m", "property": "electric field gradients and quadrupole couplings", "method": {"name": "r²SCAN+rVV10", "program": "our DFT code", "known_error": "In our tests on 74 crystals, 83 quadrupole couplings of various elements lay typically 10% from the measured ones, and within 25% four times in five, though small ones can be far off."}, "notes": ["The gradients are for atoms at rest. Vzz is the tensor's principal value of largest size.", "Spin–orbit coupling is left out, which can move the gradients at and beside Te. In our tests it moved some heavy elements' by next to nothing, and Bi's in Bi₂Se₃ by over half.", "The remaining notes are on the crystal's structure and ground state.", "Tm is calculated as trivalent, with its 4f electrons held in the core, so their moment and levels are left out. Its PAW file is pslibrary's, regenerated with an added f projector that was set by agreement with VASP.", "Tm's empty 4f level may really lie below the conduction band, and narrow the gap.", "r²SCAN+rVV10 puts Cu's and Ag's filled d levels too high, so such a compound's gap is typically 0.6 to 1.1 eV too narrow, and can close.", "The ground state's values with spin–orbit coupling are our DFT code's without it, plus the changes that VASP finds in r²SCAN, since our DFT code can't add it with our PAW files that hold 4f electrons in the core."], "caution": "Some of these results are doubtful; see the notes after them.", "structure": {"cell": {"a": 7.041, "c": 4.57}, "sites": [["Ag", "2a", 0, 0, 0], ["Tm", "2c", 0, 0.5, 0.1973], ["Te", "4e", 0.2023, 0.7023, 0.7096]], "relaxed_in": "r²SCAN+rVV10", "starting_structure": "a calculated one from the Materials Project"}, "values": {"sites": {"Ag": {"Vzz_1e21_V_per_m2": 4.48, "asymmetry": 0.0, "Vzz_axis": "along c"}, "Tm": {"Vzz_1e21_V_per_m2": null}, "Te": {"Vzz_1e21_V_per_m2": 11.2, "asymmetry": 0.93}}}, "ground_state": {"method": "r²SCAN+rVV10", "program": "our DFT code", "energy_above_hull_meV_per_atom": 0, "magnetic_order_without_4f_moments": "none"}, "notes_on_the_results": {"notes": ["In 10²¹ V/m², Vzz comes out as +1.61 (asymmetry 0.84) at Tm. That isn't given as a value, since the 4f electrons are frozen as a round shell, which leaves out their own gradient.", "By Löwdin's projections, Ag's d orbitals hold 9.89 electrons, and dxy + dx²−y² − (dxz + dyz)/2 − dz² is −0.02, with z along the axis of Vzz. These counts move charge from anions to cations, so they compare only between sites with like neighbours, and to about 0.03 electron. A positive imbalance makes Vzz more positive, but uneven p orbitals, which aren't counted, often outweigh it.", "Where the asymmetry is near 1, Vzz's sign and axis say little."]}, "run_times": {"this_property": ["Our DFT code, r²SCAN+rVV10 single point with electric field gradients (8 atoms, 160 k-points): 21 s on 4 vCPUs (AMD EPYC).", "Our DFT code, r²SCAN+rVV10 single point (8 atoms, 160 k-points): 24 s on 4 vCPUs (AMD EPYC).", "Together these used 3.0 vCPU-minutes."]}}